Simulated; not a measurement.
{"formula": "ZrFe2", "space_group": "Fd-3m", "property": "relaxed structure and ground state", "method": {"name": "PBEsol", "program": "dft", "in_general": "The crystal is relaxed with density functional theory in a plane-wave PAW code, using PBEsol, a GGA functional, with spin. DFT starts from a learned potential's guess (PET-MAD or PET-OMat) where that lies near the starting structure, and from the starting structure too where the guess goes far. A few collinear magnetic orders are tried wherever a moment survives, and the relaxation keeps the starting symmetry unless such an order lowers it. All this is at 0 K, for perfectly ordered crystals, without zero-point energy, spin–orbit coupling, a Hubbard U or long-range dispersion forces."}, "values": {"volume_Å3_per_atom": 13.83, "density_g_per_cm3": 8.12, "formation_energy_eV_per_atom": -0.292, "band_gap_eV": 0.0, "magnetic_order": "ferromagnetic", "net_spin_moment_μB_per_formula_unit": 2.92, "largest_atomic_spin_moment_μB": 1.73}, "structure": {"origin_choice": 2, "cell": {"a": 6.923}, "sites": [["Zr", "8a", 0.125, 0.125, 0.125], ["Fe", "16d", 0.5, 0.5, 0.5]], "relaxed_in": "PBEsol", "starting_structure": "a measured one from the Crystallography Open Database", "before_relaxation": {"space_group": "Fd-3m", "origin_choice": 2, "cell": {"a": 7.087}, "sites": [["Zr", "8a", 0.125, 0.125, 0.125], ["Fe", "16d", 0.5, 0.5, 0.5]]}}, "measured": ["Measured at an unlisted temperature: a = 7.087 Å (Brückner et al., Physica Status Solidi 23, 475, 1967; COD 1523305). The relaxed volume is 6.8% smaller."], "notes_on_the_results": {"notes": ["Relaxed ZrFe₂: space group Fd-3m, 6 atoms in the primitive cell, 13.83 Å³ per atom, 8.12 g/cm³", "Neighbours: Zr has 12 Fe at 2.87 Å and 4 Zr at 3.00 Å. Fe has 6 Fe at 2.45 Å and 6 Zr at 2.87 Å [icosahedron].", "Formation energy: −0.292 eV per atom, from hcp Zr (space group P6_3/mmc) and hcp Fe (space group P6_3/mmc, antiferromagnetic in PBEsol, unlike the real metal; PBEsol puts this form 37 meV per atom lower than bcc Fe).", "Magnetism: ferromagnetic, with a net moment of 2.92 μB per formula unit (μ₀M = 0.820 T). The moments within atomic spheres, whose radii are about 0.4 of each atom's shortest bond and so grow with it, are Zr −0.32, Fe 1.73 μB. The opposed moments on Zr are too small to count in the order's name, and over 0.5 μB they would make it ferrimagnetic.", "This is the lowest state found from 12 collinear starts. On the structure relaxed from parallel spins, rougher runs with fewer k-points give the states these energies in meV per Fe, by the share of Fe–Fe pairs that are opposed: parallel, 0; 1/4 at 2.45 Å and half at 4.24 Å (0.7 to 1.5 μB on Fe), +52; 1/3 at 2.45 Å and 2/3 at 4.24 Å (1.2 μB on Fe), +92; 2/3 at 2.45 Å and 2/3 at 4.24 Å (0.8 μB on Fe), +108. With each relaxed and with the full k-points, the best other state lies 42 meV per Fe higher. The list leaves out further states, from +130 up.", "Band gap (PBEsol): none, so it is a metal. The density of states at the Fermi level, averaged over about 0.1 eV, is 0.77 per eV per atom. Its spin polarisation is 15%, in favour of the minority spin."]}, "run_times": {"this_calculation": ["PBEsol single point, 9 runs (spin-polarised): from 7 s (6 atoms, 5×5×5 k-mesh) to 41 s (12 atoms, 256 k-points, light settings) on 4 vCPUs (AMD EPYC), summing to 2.7 min.", "PBEsol relaxation (6 atoms, 432 k-points, spin-polarised, 6 steps): 16 s on 4 vCPUs (AMD EPYC).", "PBEsol relaxation (12 atoms, 256 k-points, spin-polarised, 6 steps): 13 s on 16 vCPUs (AMD EPYC).", "PBEsol single point, 10 runs: from 5 s (6 atoms, 7×7×7 k-mesh, light settings) to 44 s (12 atoms, 256 k-points, spin-polarised, light settings) on 4 vCPUs (AMD EPYC), summing to 3.4 min.", "PBEsol single point with band energies (6 atoms, 10×10×10 k-mesh, bands at 108 k-points, spin-polarised): 26 s on 4 vCPUs (AMD EPYC).", "Together these used 31 vCPU-minutes."]}}